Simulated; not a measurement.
{"formula": "Cs4KAu5", "space_group": "P4/mmm", "property": "electric field gradients and quadrupole couplings", "method": {"name": "r²SCAN", "program": "dft", "known_error": "These runs use's own PAW data, which differ from the ground state's."}, "notes": ["The gradients are for atoms at rest. Vzz is the tensor's principal value of largest size. A coupling is the size of eQVzz/h, for the isotope's tabulated quadrupole moment Q (Stone, IAEA, INDC(NDS)-0833, 2021). A site's number counts its element's sites in the structure's order.", "Spin–orbit coupling is left out, which can move the gradients at and beside Au. In our tests it moved some heavy elements' by next to nothing, and Bi's in Bi₂Se₃ by over half.", "The remaining notes are on the crystal's structure and ground state.", "In an intermetallic compound, boride, carbide or silicide of a transition metal, the gap in r²SCAN can be too wide as well as too narrow."], "values": {"sites": {"Cs1": {"Vzz_1e21_V_per_m2": -0.173, "asymmetry": 0.0, "isotope": "133Cs", "quadrupole_coupling_size_MHz": 0.014, "highest_NQR_line_MHz": 0.003}, "Cs2": {"Vzz_1e21_V_per_m2": -1.0, "asymmetry": 0.0, "isotope": "133Cs", "quadrupole_coupling_size_MHz": 0.083, "highest_NQR_line_MHz": 0.018}, "K": {"Vzz_1e21_V_per_m2": 1.66, "asymmetry": 0.0, "isotope": "39K", "quadrupole_coupling_size_MHz": 2.42, "highest_NQR_line_MHz": 1.21}, "Au1": {"Vzz_1e21_V_per_m2": 0.92, "asymmetry": 0.0, "Vzz_axis": "along c", "isotope": "197Au", "quadrupole_coupling_size_MHz": 12.1, "highest_NQR_line_MHz": 6.05}, "Au2": {"Vzz_1e21_V_per_m2": -12.0, "asymmetry": 0.0, "Vzz_axis": "along c (towards a neighbouring Au)", "isotope": "197Au", "quadrupole_coupling_size_MHz": 159, "highest_NQR_line_MHz": 79.3}, "Au3": {"Vzz_1e21_V_per_m2": 0.8, "asymmetry": 0.0, "Vzz_axis": "along c", "isotope": "197Au", "quadrupole_coupling_size_MHz": 10.6, "highest_NQR_line_MHz": 5.28}}}, "structure": {"cell": {"a": 4.226, "c": 20.787}, "sites": [["Cs", "2g", 0, 0, 0.1878], ["Cs", "2g", 0, 0, 0.3961], ["K", "1a", 0, 0, 0], ["Au", "1d", 0.5, 0.5, 0.5], ["Au", "2h", 0.5, 0.5, 0.0744], ["Au", "2h", 0.5, 0.5, 0.2922]], "relaxed_in": "r²SCAN", "starting_structure": "a calculated one from the Alexandria database"}, "ground_state": {"method": "r²SCAN", "program": "dft", "energy_above_hull_meV_per_atom": 12, "magnetic_order": "none"}, "notes_on_the_results": {"notes": ["By Löwdin's projections in the DFT code, Au1's d orbitals hold 9.82 electrons, and dxy + dx²−y² − (dxz + dyz)/2 − dz² is 0.00, with z along the axis of Vzz; Au2's d orbitals hold 9.88 electrons, and dxy + dx²−y² − (dxz + dyz)/2 − dz² is +0.01, with z along the axis of Vzz; Au3's d orbitals hold 9.82 electrons, and dxy + dx²−y² − (dxz + dyz)/2 − dz² is 0.00, with z along the axis of Vzz. These counts move charge from anions to cations, so they compare only between sites with like neighbours, and to about 0.03 electron. A positive imbalance makes Vzz more positive, but uneven p orbitals, which aren't counted, often outweigh it.", "The gradient at Au1, Au2 and Au3 is less sure than the known error says. Those of linear gold(I) were 11 to 38% too small, and those of square-planar gold(III) up to 1.9 mm/s off, most of all where the measured one is near zero."]}, "run_times": {"this_property": ["r²SCAN single point with electric field gradients (10 atoms, 98 k-points): 20 s on 4 vCPUs (Intel Xeon).", "r²SCAN single point (10 atoms, 98 k-points): 17 s on 4 vCPUs (Intel Xeon).", "Together these used 2.5 vCPU-minutes."]}}